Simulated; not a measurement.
{"material": "amorphous Sb₁₉Se₄₇S₃₄", "nominal_atomic_percent": {"S": 34.0, "Sb": 19.0, "Se": 47.0}, "how_its_cells_were_made": "A learned potential (a NEP) cooled 6 melts of about 100 atoms (starting temperature 1200 K) at 0.7 K/ps, under 0.3 GPa, and another, PET-MAD, annealed them. VASP, in r²SCAN+rVV10 without spin, then relaxed each glass's atoms and volume at 0 K. The melts were cooled under a load, which was chosen to bring six trial glasses near their measured densities. So fast a quench leaves more disorder than a real glass has, and the composition may really crystallise or unmix.", "cell": "Number 6 of 6. One cell's values scatter about the glass's.", "atoms_in_the_cell": {"S": 35, "Sb": 20, "Se": 48}, "structure": {"method": "A learned potential's quench, last relaxed in r²SCAN+rVV10 by our DFT code.", "cubic_cell_side_angstrom": 14.383, "positions_angstrom": {"S": [[10.36, 12.17, 3.74], [4.49, 10.01, 11.2], [6.64, 1.39, 12.26], [11.53, 7.33, 0.51], [3.01, 3.38, 13.01], [8.71, 3.67, 10.86], [8.34, 0.84, 2.47], [13.91, 6.7, 11.6], [8.14, 14.21, 5.66], [3.28, 0.82, 7.25], [5.52, 9.4, 0.25], [0.84, 4.23, 6.87], [7.37, 4.3, 3.93], [5.26, 2.33, 1.96], [11.79, 14.25, 6.42], [13.31, 13.66, 11.87], [13.58, 13.39, 3.74], [10.82, 13.73, 0.47], [11.14, 2.88, 8.57], [0.96, 14.26, 4.15], [12.33, 1.73, 3.06], [10.97, 8.88, 4.14], [2.0, 9.0, 13.58], [2.44, 12.84, 0.39], [6.84, 10.98, 4.99], [7.3, 3.3, 12.35], [7.24, 13.71, 9.48], [13.7, 3.34, 11.07], [2.77, 2.81, 4.67], [3.92, 14.15, 0.31], [1.96, 6.03, 3.83], [10.92, 5.96, 6.44], [12.04, 3.73, 3.03], [9.8, 2.82, 5.37], [12.11, 8.26, 8.75]], "Sb": [[9.08, 12.41, 1.63], [11.03, 11.05, 12.63], [8.77, 11.92, 6.27], [5.55, 7.67, 2.09], [8.32, 8.81, 13.29], [2.27, 8.21, 4.97], [3.62, 4.14, 2.71], [12.26, 7.23, 2.89], [0.65, 2.32, 3.62], [9.58, 1.46, 0.49], [12.96, 7.33, 6.69], [1.59, 7.49, 1.56], [12.11, 2.26, 6.46], [8.95, 7.61, 4.77], [0.53, 13.08, 7.64], [9.89, 6.96, 8.5], [0.92, 8.69, 11.37], [8.77, 2.4, 7.59], [10.15, 0.27, 4.33], [4.36, 8.08, 12.88]], "Se": [[6.79, 12.0, 8.13], [12.36, 13.73, 9.78], [4.14, 5.9, 0.62], [5.68, 11.59, 12.09], [3.43, 0.2, 9.35], [11.99, 2.35, 12.24], [13.68, 10.87, 7.89], [6.76, 7.47, 9.85], [14.09, 8.99, 2.76], [2.12, 1.43, 12.45], [2.9, 7.45, 10.01], [4.06, 9.71, 7.56], [4.61, 7.95, 6.06], [8.06, 6.77, 1.35], [5.21, 0.45, 6.19], [10.39, 8.68, 11.68], [11.81, 11.54, 9.3], [7.65, 9.62, 3.45], [0.14, 5.73, 13.5], [3.08, 9.34, 2.75], [0.22, 11.91, 11.82], [2.35, 12.46, 9.41], [2.51, 5.13, 9.96], [1.34, 3.32, 1.4], [3.81, 11.56, 6.13], [14.12, 5.57, 8.28], [0.41, 13.96, 0.48], [0.31, 2.15, 7.29], [13.47, 10.46, 13.37], [8.55, 8.72, 7.09], [7.66, 4.48, 1.78], [4.37, 0.44, 2.45], [6.17, 2.5, 6.68], [10.52, 4.18, 12.06], [13.78, 12.31, 1.72], [0.84, 1.93, 10.48], [13.38, 4.39, 4.68], [7.83, 10.72, 11.56], [6.13, 5.55, 8.7], [7.97, 5.05, 7.29], [1.53, 11.52, 5.68], [4.18, 4.1, 11.28], [12.4, 5.36, 0.01], [9.15, 0.19, 9.2], [5.41, 5.25, 4.42], [8.28, 0.09, 13.07], [7.03, 6.75, 12.1], [10.39, 10.28, 0.68]]}}, "density": {"method": "The volume that VASP's r²SCAN+rVV10 gave after the learned potential's quench.", "known_error": "It was about 4% under the measured density in 32 chalcogenide glasses and films.", "g_per_cm3": 4.1}, "thermal_conductivity": {"method": "Calculated by the harmonic theory of Allen and Feldman, in r²SCAN+rVV10 without spin, by our plane-wave PAW DFT code. That relaxed the cell's atoms again at its volume, to 0.003 eV/Å, and found its force constants by perturbation theory, at 300 eV and Γ. They were interpolated to 4×4×4 wavevectors, with the long-ranged forces of the Born charges. A mode's diffusivity sums its couplings to the others by the heat flux, and we gave that sum's delta function a Gaussian's standard deviation of 0.41 meV, which is four spacings of the lower half of the modes. The modes have Bose–Einstein statistics, and the structure is frozen at every temperature. Anharmonicity, the long free paths of sound waves, any electrons' heat and a film's interfaces are left out.", "known_error": "It usually reads low, and it failed its check on changes. For about 35 chalcogenide glasses and films at room temperature, it gave a median of about 0.75 of the measured value, and 0.6 to 1.15 for eight in ten. Most bulk selenides read about 0.7, as did Ge₂Sb₂Te₅, the best-measured film, while one laboratory's films and two Te-rich glasses mostly read high. It followed the changes among bulk Ge–Ga–Se glasses, but among like tellurides it did worse than assuming none. Other temperatures are unchecked, and many such glasses soften or crystallise below 600 K.", "at_300_k_w_per_m_k": 0.144, "along_x_y_and_z_at_300_k_w_per_m_k": [0.16, 0.142, 0.132], "by_temperature_w_per_m_k": {"100 K": 0.132, "150 K": 0.139, "200 K": 0.142, "250 K": 0.144, "300 K": 0.144, "400 K": 0.145, "500 K": 0.146, "600 K": 0.146}}, "run_times": ["r²SCAN+rVV10 relaxation, perturbation theory with a field and Allen–Feldman sums in our DFT code (103 atoms): 1,155 s on 16 vCPUs (AMD EPYC)."]}